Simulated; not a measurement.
{"formula": "TlInW2O8", "space_group": "C2/c", "property": "relaxed structure and formation energy", "method": {"name": "r²SCAN", "program": "our DFT code", "known_error": "On oxides and halides in our tests, it missed measured formation enthalpies by 0.07 eV per atom and volumes by 1% on average. Its competing phases and elements may have used any of our builds. Put on one zero, their energies agreed within 0.13 meV per atom in nine of ten, but about one magnetic run in fifty ended in another state."}, "notes": ["A learned potential took the relaxation's first steps, and DFT finished it. No distortion of lower symmetry was looked for, except any that an order of spins or orbitals brings, so the crystal may be unstable against one.", "The values with spin–orbit coupling rest on a further run, with no atom moved. All the others leave it out. In our tests on six compounds, our DFT code and VASP differed by 0.01 eV per atom on average in the coupling's effect on the formation energy.", "The hull is built from a list of measured and predicted phases of these elements, in the same method. Most of those were relaxed by a learned potential and then loosely by DFT, which in a few left the potential's cell as it was.", "In our tests the cohesive energies of 22 transition metals missed by 0.4 eV per atom on average, and a compound carries its elements' errors in proportion.", "Without spin–orbit coupling, which lowers free atoms of Tl, Pb, Bi and Po, the cohesive energy is too high.", "A label such as O1 counts that element's sites, in the structure's order.", "Our list of phases has no other structure of this formula, so none was compared.", "The gap in r²SCAN is typically 20 to 30% too narrow, by our tests."], "values": {"formation_energy_eV_per_atom": -2.082, "energy_above_hull_meV_per_atom": 0, "cohesive_energy_eV_per_atom": 5.68, "band_gap_eV": 2.87, "gap_is_direct": false, "least_direct_gap_eV": 2.97, "density_g_per_cm3": 8.71, "volume_Å3_per_atom": 12.94, "magnetic_order": "none", "formation_energy_with_spin_orbit_eV_per_atom": -2.056, "band_gap_with_spin_orbit_eV": 2.82, "least_direct_gap_with_spin_orbit_eV": 2.91, "dimensions_of_bonding": 3, "is_polar": false, "nearest_neighbours_Å": {"W–O": 1.79, "In–O": 2.17, "Tl–O": 2.76}, "neighbours": {"Tl": "10 O at 2.76 to 2.98 Å", "In": "6 O (2 at 2.17, 2 at 2.19 and 2 at 2.22 Å) [distorted InO₆ trigonal prism]", "W": "6 O (3 at 1.79 to 1.81 and 3 at 2.03 to 2.17 Å) [WO₆ octahedron, uneven bonds, angles 73 to 103°]", "O1": "2 W at 2.03 and 2.08 Å, 1 In at 2.19 Å and 1 Tl at 2.94 Å", "O2 and O4": "1 W at 1.79 to 1.80 Å, 1 In at 2.17 to 2.22 Å (W–O–In 142 to 161°) and 1 Tl at 2.85 to 2.98 Å", "O3": "2 W at 1.81 and 2.17 Å (138° apart) and 2 Tl at 2.76 and 2.92 Å"}, "shortest_distances_of_other_pairs_Å": {"W–W": 3.3, "In–W": 3.61, "Tl–W": 3.69, "Tl–In": 3.72}, "lowest_mixture_of_other_formulas": [{"formula": "Tl2W4O13", "space_group": "P1", "share_of_atoms": 0.792, "formation_energy_eV_per_atom": -2.138, "structure_is_by_analogy": true}, {"formula": "In2O3", "space_group": "Ia-3", "share_of_atoms": 0.208, "formation_energy_eV_per_atom": -1.851, "structure_is_from": "the Materials Project"}], "energy_above_that_mixture_meV_per_atom": -4}, "structure": {"cell": {"a": 10.897, "b": 10.167, "c": 7.423, "beta": 130.93}, "sites": [["Tl", "4e", 0, 0.2059, 0.25], ["In", "4e", 0, 0.775, 0.25], ["W", "8f", 0.1982, 0.5, 0.2242], ["O", "8f", 0.0117, 0.3875, 0.9539], ["O", "8f", 0.1405, 0.101, 0.7055], ["O", "8f", 0.1882, 0.4302, 0.4387], ["O", "8f", 0.1988, 0.1492, 0.1145]], "relaxed_in": "r²SCAN", "before_relaxation": {"source": "a guess, made by putting other elements into another crystal's structure, and relaxing or resizing it with learned potentials", "space_group": "C2/c", "cell": {"a": 10.881, "b": 10.144, "c": 7.43, "beta": 130.89}, "sites": [["Tl", "4e", 0, 0.2043, 0.25], ["In", "4e", 0, 0.7753, 0.25], ["W", "8f", 0.198, 0.4999, 0.2243], ["O", "8f", 0.0116, 0.3873, 0.9535], ["O", "8f", 0.1396, 0.1002, 0.7058], ["O", "8f", 0.1865, 0.4298, 0.4365], ["O", "8f", 0.1986, 0.1489, 0.1142]]}}, "notes_on_the_results": {"notes": ["Through its 10 O, Tl shares faces with 2 In, and edges with 2 Tl and 8 W. Through its 6 O, In shares faces with 2 Tl, and corners with 8 W. Through its 6 O, W shares edges with 4 Tl and 1 W, and corners with 4 In and 2 W (W–O–W 138°).", "The formation energy is relative to hcp Tl, tetragonal In, bcc W and O₂ molecules.", "The relaxed crystal is itself among the listed phases, one built by analogy with a form of TlTmW₂O₈.", "No moments survive from a start with parallel spins.", "The band gap is indirect, from the zone-boundary point k = (0, 1, 0) to a point near k = (0.78, 0, −0.11). At their nearest, the two edges' k-points lie 0.27 Å⁻¹ apart. The least direct gap lies at a point near k = (0.06, 1, 0.1). Here k is in the reciprocal axes of the conventional cell."]}, "run_times": {"relaxation_and_ground_state": ["The learned potential PET-MAD, first guess at the structure, which DFT may not use (24 atoms): 11 s on 4 vCPUs (AMD EPYC).", "Our DFT code, r²SCAN single point, 2 runs (24 atoms, 3×3×3 k-mesh): 17 s and 23 s (spin-polarised) on 4 vCPUs (Intel Xeon).", "Our DFT code, r²SCAN relaxation, 2 runs (24 atoms): 9 s (3×3×3 k-mesh, 8 steps) and 21 s (5×5×5 k-mesh, 2 steps) on 16 vCPUs (Intel Xeon).", "Our DFT code, r²SCAN single point with band energies, 2 runs (24 atoms, 3×3×3 k-mesh): 7 s (bands at 24 k-points) and 23 s (bands at 77 k-points) on 16 vCPUs (Intel Xeon).", "Our DFT code, r²SCAN single point with band energies, 2 runs (24 atoms, 3×3×3 k-mesh, bands at 15 k-points): 29 s each on 4 vCPUs (Intel Xeon).", "Our DFT code, r²SCAN+SOC single point with band energies (24 atoms, 3×3×3 k-mesh, bands at 14 k-points): 33 s on 16 vCPUs (Intel Xeon).", "Together these used 32 vCPU-minutes."]}}